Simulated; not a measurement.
{"formula": "CaTiF6", "space_group": "Fm-3m", "property": "Seebeck coefficient against doping and temperature", "of": {"carriers": "holes"}, "method": {"name": "Boltzmann equation at a constant relaxation time, on r²SCAN's bands with spin–orbit coupling", "program": "The DFT code and BoltzTraP2 26.3.1"}, "notes": ["BoltzTraP2 interpolated the bands from 44 k-points that symmetry leaves distinct, and misses further points near the edges by about 1 meV.", "Each mass is that of one parabolic band with as many holes and the same conductivity or Seebeck coefficient.", "While one sign of carrier conducts, the coefficient depends on how the relaxation time changes with energy, and not on its length. The second set of values has scattering in proportion to the density of states, which in doped crystals missed measurements by more, nearly always falling short, and sometimes had the wrong sign.", "Doping only moves the Fermi level in the static crystal's bands, which is crude at 10²¹ per cm³. Phonon drag and polarons are left out, and whether the crystal can be so doped or so heated isn't calculated.", "The remaining notes are on the crystal's structure and ground state.", "A measured crystal that otherwise matches it is reported with a distortion to a lower symmetry, which the calculated one lacks.", "The gap of a halide in r²SCAN is typically 25 to 35% too narrow, by our tests."], "caution": "Some of these results are doubtful; see the notes after them.", "values": {"net_doping_per_cm3": [1e+18, 1e+19, 1e+20, 1e+21], "seebeck_coefficient_microvolt_per_K": {"300 K": [839, 641, 442, 243], "600 K": [882, 684, 486, 286], "900 K": [907, 709, 510, 311]}, "seebeck_coefficient_with_scattering_by_density_of_states_microvolt_per_K": {"300 K": [818, 620, 422, 228], "600 K": [876, 677, 479, 280], "900 K": [911, 713, 514, 316]}, "conductivity_over_relaxation_time_1e18_per_ohm_m_s": {"300 K": [0.0046, 0.046, 0.46, 4.6], "600 K": [0.0037, 0.037, 0.37, 3.6], "900 K": [0.0029, 0.029, 0.29, 2.9]}, "fermi_level_below_the_valence_band_top_eV": {"300 K": [-0.19, -0.13, -0.07, -0.01], "600 K": [-0.44, -0.32, -0.2, -0.07], "900 K": [-0.69, -0.51, -0.34, -0.15]}, "conductivity_mass_in_electron_masses": {"300 K": [6.1, 6.1, 6.1, 6.1], "600 K": [7.7, 7.7, 7.7, 7.9], "900 K": [9.6, 9.6, 9.6, 9.8]}, "seebeck_mass_in_electron_masses": {"300 K": [15, 15, 14, 14], "600 K": [10, 10, 10, 9.8], "900 K": [8.2, 8.2, 8.2, 8.0]}, "highest_power_factor_over_relaxation_time_1e10_W_per_m_K2_s": {"300 K": 27, "600 K": 29, "900 K": 28}, "doping_at_that_power_factor_per_cm3": {"300 K": 1e+21, "600 K": 1e+21, "900 K": 1e+21}, "seebeck_coefficient_at_that_power_factor_microvolt_per_K": {"300 K": 243, "600 K": 286, "900 K": 311}, "gap_of_these_bands_eV": 5.37}, "structure": {"cell": {"a": 8.241}, "sites": [["Ca", "4a", 0, 0, 0], ["Ti", "4b", 0.5, 0.5, 0.5], ["F", "24e", 0.2731, 0, 0]], "relaxed_in": "r²SCAN", "starting_structure": "a measured one from the Crystallography Open Database"}, "ground_state": {"method": "r²SCAN", "program": "dft", "energy_above_hull_meV_per_atom": 0, "magnetic_order": "none"}, "notes_on_the_results": {"notes": ["The holes are so heavy that they may hop rather than move in bands, which the calculation assumes.", "The bands have a gap of 5.37 eV, against a gap of 5.39 eV without spin–orbit coupling.", "Within 0.3 eV of their top, the valence bands have maxima at Γ (one valley, shared by 2 bands) and at Γ (one valley, 0.03 eV lower).", "The highest power factor is sought among the dopings of 10¹⁷ to 10²¹ per cm³ that give the coefficient the carriers' own sign, and leave the Fermi level within 0.5 eV of the gap. At 300, 600 and 900 K it is still rising at one of those limits.", "The remaining notes are on the crystal's structure and ground state.", "The crystal's relaxation began in space group R-3m with 8 atoms in the primitive cell, and ended within 0.03 Å of the higher symmetry of space group Fm-3m."], "on_the_method": {"known_error": "In our only tests with gaps over 1 eV in r²SCAN, on three oxides and TiCoSb, whose gaps reach 2.2 eV, it fell short of all 14 measured coefficients, typically by a third."}}, "run_times": {"this_property": ["r²SCAN+SOC single point with band energies (8 atoms, 4×4×4 k-mesh, bands at 44 k-points): 7 s on 16 vCPUs (AMD EPYC).", "r²SCAN+SOC single point with band energies (8 atoms, 4×4×4 k-mesh, bands at 20 k-points): 12 s on 4 vCPUs (AMD EPYC).", "BoltzTraP2, band interpolation and Boltzmann transport (8 atoms, 12 bands, 44 irreducible k-points): 7 s on 4 vCPUs (AMD EPYC).", "BoltzTraP2, band interpolation and search for valleys (8 atoms, 12 bands, 44 irreducible k-points): 3 s on 4 vCPUs (AMD EPYC).", "Together these used 3.3 vCPU-minutes."]}}